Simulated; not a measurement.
{"formula": "CuCr(PO4)2", "space_group": "P2_1/m", "property": "relaxed structure and formation energy", "method": {"name": "r²SCAN+U (U = 3 eV on Cu and 1 eV on Cr)", "program": "dft", "known_error": "On oxides, oxysalts and halides of mono- and divalent Cu in our tests, each left out of the fit of its elements' energies, it missed measured formation enthalpies by 0.02 eV per atom on average. Its competing phases and elements may have used one too. Put on one zero, their energies agreed within 0.13 meV per atom in nine of ten, but about one magnetic run in fifty ended in another state."}, "notes": ["A learned potential took the relaxation's first steps, and DFT finished it. No distortion of lower symmetry was looked for, except any that an order of spins or orbitals brings, so the crystal may be unstable against one.", "The hull is built from a list of measured and predicted phases of these elements, in the same method. Most of those were relaxed by a learned potential and then loosely by DFT, which in a few left the potential's cell as it was.", "The energies of the metals with a U, and of O₂, F₂ and Cl₂, each have a shift that is fitted to measured formation enthalpies.", "A label such as P1 counts that element's sites, in the structure's order.", "The formation energy is relative to Cu's fitted energy, Cr's fitted energy, black P (measured enthalpies usually start from red P or else from white P, which lies higher) and O₂'s fitted energy.", "Our list of phases has no other structure of this formula, so none was compared.", "Its gap is called direct or indirect in the zone of the magnetic cell, which is twice as large as the crystal's primitive cell and folds its bands.", "In our tests on ten oxides and oxychlorides of divalent Cu, the gap in r²SCAN with a U missed measured ones by 0.4 eV on average, and was from 1.0 too narrow to 0.4 too wide.", "r²SCAN+U can choose the wrong magnetic order, or give one to a crystal that really has none."], "caution": "Some of these results are doubtful; see the notes after them.", "values": {"formation_energy_eV_per_atom": -2.052, "energy_above_hull_meV_per_atom": 64, "band_gap_eV": 0.48, "gap_is_direct": true, "least_direct_gap_eV": 0.48, "density_g_per_cm3": 3.82, "volume_Å3_per_atom": 11.07, "magnetic_order": "antiferromagnetic", "kind_of_order_is_decided_in_this_method": true, "net_moment_μB_per_formula_unit": 0.0, "dimensions_of_bonding": 3, "is_polar": false, "nearest_neighbours_Å": {"P–O": 1.5, "Cu–O": 1.87, "Cr–O": 1.89}, "neighbours": {"Cu": "6 O (4 at 1.87 to 2.02 and 2 at 2.50 Å) [CuO₆ octahedron, uneven bonds, angles 60 to 119°]", "Cr": "6 O at 1.89 to 2.00 Å [CrO₆ octahedron, angles 70 to 120°]", "P1 and P2": "4 O at 1.50 to 1.58 Å", "O1 and O3": "1 P at 1.51 to 1.52 Å and 1 Cr at 1.91 to 1.94 Å (P–O–Cr 128 to 142°)", "O2 and O4": "1 P at 1.50 to 1.51 Å and 1 Cu at 1.87 to 1.88 Å (P–O–Cu 123 to 137°)", "O5": "1 P at 1.57 Å, 1 Cr at 2.00 Å and 1 Cu at 2.02 Å", "O6": "1 P at 1.58 Å, 1 Cr at 1.89 Å (P–O–Cr 131°) and 1 Cu at 2.50 Å"}, "shortest_distances_of_other_pairs_Å": {"Cu–Cr": 3.66}, "lowest_mixture_of_other_formulas": [{"formula": "CuCr2(P2O7)2", "space_group": "P2_1/c", "share_of_atoms": 0.583, "formation_energy_eV_per_atom": -2.325, "structure_is_by_analogy": true}, {"formula": "Cu2P2O7", "space_group": "C2/c", "share_of_atoms": 0.306, "formation_energy_eV_per_atom": -1.918, "structure_is_from": "the Materials Project"}, {"formula": "Cr5O12", "space_group": "Pbcn", "share_of_atoms": 0.094, "formation_energy_eV_per_atom": -1.84, "structure_is_from": "the Materials Project"}, {"formula": "O2", "share_of_atoms": 0.017}], "energy_above_that_mixture_meV_per_atom": 64}, "structure": {"cell": {"a": 4.742, "b": 5.759, "c": 9.742, "beta": 92.59}, "sites": [["Cu", "2e", 0.0928, 0.25, 0.2159], ["Cr", "2e", 0.4422, 0.25, 0.7201], ["P", "2e", 0.5912, 0.25, 0.4114], ["P", "2e", 0.8884, 0.25, 0.904], ["O", "2e", 0.1964, 0.25, 0.8707], ["O", "2e", 0.2741, 0.25, 0.3903], ["O", "2e", 0.6802, 0.25, 0.5629], ["O", "2e", 0.8533, 0.25, 0.0565], ["O", "4f", 0.2851, 0.5513, 0.1711], ["O", "4f", 0.2768, 0.5337, 0.6619]], "relaxed_in": "r²SCAN+U (U = 3 eV on Cu and 1 eV on Cr)", "before_relaxation": {"source": "a calculated one from the Alexandria database", "space_group": "P2_1/m", "cell": {"a": 4.957, "b": 5.928, "c": 10.138, "beta": 95.94}, "sites": [["Cu", "2e", 0.1514, 0.25, 0.1945], ["Cr", "2e", 0.4557, 0.25, 0.7104], ["P", "2e", 0.6123, 0.25, 0.4037], ["P", "2e", 0.945, 0.25, 0.8917], ["O", "2e", 0.2393, 0.25, 0.8668], ["O", "2e", 0.2967, 0.25, 0.3686], ["O", "2e", 0.6604, 0.25, 0.5553], ["O", "2e", 0.9089, 0.25, 0.0405], ["O", "4f", 0.2384, 0.5566, 0.1798], ["O", "4f", 0.2661, 0.5366, 0.6571]]}}, "notes_on_the_results": {"notes": ["Occupations of the d shells' natural orbitals, out of 1 for each spin, with U = 1 eV on Cr and 3 eV on Cu: Cu, majority 1.00, 0.99 × 3, 0.98 and minority 1.00, 0.99 × 3, 0.27; Cr, majority 0.97 × 2, 0.45, 0.40, 0.32 and minority 0.28 × 2, 0.17, 0.13, 0.12.", "The electrons with a U may settle in several states, and this is the lowest that a search found in this cell."]}, "run_times": {"relaxation_and_ground_state": ["The learned potential PET-OMat, first guess at the structure, which DFT may not use (24 atoms): 12 s on 4 vCPUs (AMD EPYC).", "r²SCAN+U single point, 3 runs (24 atoms): from 19 s (72 k-points, light settings) to 33 s (36 k-points, spin-polarised) on 4 vCPUs (AMD EPYC), summing to 72 s.", "r²SCAN+U single point, 39 runs (spin-polarised): from 11 s (48 atoms, 12 k-points, light settings) to 38 s (48 atoms, 72 k-points) on 16 vCPUs (AMD EPYC), summing to 15 min.", "r²SCAN+U search for the lowest filling of the orbitals, 2 runs (spin-polarised, light settings): 41 s (48 atoms, 8 k-points) and 46 s (24 atoms, 12 k-points) on 4 vCPUs (AMD EPYC).", "r²SCAN+U relaxation (24 atoms, 140 k-points, spin-polarised, 9 steps): 61 s on 16 vCPUs (AMD EPYC).", "r²SCAN+U single point with band energies, 2 runs (48 atoms, 72 k-points, spin-polarised): 36 s (bands at 5 k-points) and 2.0 min (bands at 96 k-points) on 16 vCPUs (AMD EPYC).", "Together these used 5.0 vCPU-hours."]}}